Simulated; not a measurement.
{"formula": "CaSc2O4", "space_group": "Pnma", "property": "Seebeck coefficient against doping and temperature", "of": {"carriers": "electrons"}, "method": {"name": "Boltzmann equation at a constant relaxation time, on HSE06's bands with spin–orbit coupling, as our own script fitted them to its levels and r²SCAN's", "program": "The DFT code and BoltzTraP2 26.3.1", "known_error": "In our only tests with gaps over 1 eV in r²SCAN, on three oxides and TiCoSb, whose gaps reach 2.2 eV, it fell short of all 14 measured coefficients, typically by a third. Our checks add no k-points between the lines that a note describes, so a value can occasionally be off by several times what they show, above all where many bands cross near an edge, as in a supercell."}, "notes": ["Each mass is that of one parabolic band with as many electrons and the same conductivity or Seebeck coefficient.", "The values without an axis are for grains of all orientations side by side.", "While one sign of carrier conducts, the coefficient depends on how the relaxation time changes with energy, and not on its length. The second set of values has scattering in proportion to the density of states, which in doped crystals missed measurements by more, nearly always falling short, and sometimes had the wrong sign.", "The highest power factor is sought among the dopings of 10¹⁷ to 10²¹ per cm³ that give the coefficient the carriers' own sign, and leave the Fermi level within 0.5 eV of the gap.", "Doping only moves the Fermi level in the static crystal's bands, which is crude at 10²¹ per cm³. Phonon drag and polarons are left out, and whether the crystal can be so doped or so heated isn't calculated.", "The remaining notes are on the crystal's structure and ground state.", "The gap in r²SCAN is typically 20 to 30% too narrow, by our tests."], "values": {"net_doping_per_cm3": [1e+18, 1e+19, 1e+20, 1e+21], "seebeck_coefficient_microvolt_per_K": {"300 K": [-496, -301, -128, -33], "600 K": [-589, -392, -203, -61], "900 K": [-643, -445, -251, -89]}, "seebeck_coefficient_with_scattering_by_density_of_states_microvolt_per_K": {"300 K": [-448, -254, -91, -14], "600 K": [-538, -341, -156, -28], "900 K": [-589, -391, -199, -45]}, "seebeck_coefficient_by_axis_microvolt_per_K": {"a": {"300 K": [-495, -300, -130, -26], "600 K": [-589, -392, -202, -46], "900 K": [-637, -439, -244, -69]}, "b": {"300 K": [-497, -302, -128, -36], "600 K": [-591, -394, -205, -70], "900 K": [-648, -450, -258, -101]}, "c": {"300 K": [-496, -300, -126, null], "600 K": [-586, -388, -199, null], "900 K": [-635, -437, -243, null]}}, "conductivity_over_relaxation_time_1e18_per_ohm_m_s": {"300 K": [0.03, 0.3, 2.9, 25], "600 K": [0.028, 0.28, 2.8, 24], "900 K": [0.027, 0.27, 2.7, 23]}, "conductivity_over_relaxation_time_by_axis_1e18_per_ohm_m_s": {"a": {"300 K": [0.016, 0.16, 1.5, 13], "600 K": [0.015, 0.15, 1.5, 12], "900 K": [0.014, 0.14, 1.4, 11]}, "b": {"300 K": [0.048, 0.48, 4.7, 42], "600 K": [0.046, 0.46, 4.6, 42], "900 K": [0.045, 0.45, 4.4, 41]}, "c": {"300 K": [0.025, 0.25, 2.4, null], "600 K": [0.024, 0.24, 2.3, null], "900 K": [0.022, 0.22, 2.2, null]}}, "fermi_level_above_the_conduction_band_bottom_eV": {"300 K": [-0.08, -0.02, 0.07, 0.32], "600 K": [-0.22, -0.1, 0.04, 0.31], "900 K": [-0.39, -0.21, -0.01, 0.29]}, "conductivity_mass_in_electron_masses": {"300 K": [0.95, 0.95, 0.98, 1.1], "600 K": [0.99, 0.99, 1.0, 1.2], "900 K": [1.0, 1.0, 1.1, 1.2]}, "seebeck_mass_in_electron_masses": {"300 K": [1.0, 1.0, 1.1, 1.1], "600 K": [1.1, 1.1, 1.1, 1.0], "900 K": [1.1, 1.1, 1.1, 1.0]}, "highest_power_factor_over_relaxation_time_1e10_W_per_m_K2_s": {"300 K": 4.7, "600 K": 13, "900 K": 22}, "doping_at_that_power_factor_per_cm3": {"300 K": 1e+20, "600 K": 3e+20, "900 K": 4e+20}, "seebeck_coefficient_at_that_power_factor_microvolt_per_K": {"300 K": -125, "600 K": -137, "900 K": -149}, "gap_of_these_bands_eV": 5.22}, "structure": {"cell": {"a": 9.44, "b": 3.138, "c": 11.095}, "sites": [["Ca", "4c", 0.2443, 0.25, 0.1527], ["Sc", "4c", 0.0701, 0.25, 0.3876], ["Sc", "4c", 0.0802, 0.25, 0.893], ["O", "4c", 0.08, 0.25, 0.5756], ["O", "4c", 0.2923, 0.25, 0.8281], ["O", "4c", 0.3765, 0.25, 0.524], ["O", "4c", 0.4781, 0.25, 0.284]], "relaxed_in": "r²SCAN", "starting_structure": "a measured one from the Crystallography Open Database"}, "ground_state": {"method": "r²SCAN", "program": "dft", "energy_above_hull_meV_per_atom": 0, "magnetic_order": "none"}, "notes_on_the_results": {"notes": ["The bands are r²SCAN's, corrected by a fit to HSE06's own levels at 38 k-points. Near the edges the fit misses a point that is left out of it by about 2 meV, on average.", "The bands have a gap of 5.22 eV, against a gap of 4.03 eV in r²SCAN with spin–orbit coupling.", "Within 0.3 eV of their bottom, the conduction bands have minima at Γ (one valley).", "The sums count the calculated bands' states within 1.2 eV of the band edges, with BoltzTraP2's limit on the Fermi function's argument (fd._FD_XMAX) set to 60. For the second set, our script finds the mean squared velocity at each energy in bins of 0.005 meV, on up to eight randomly shifted k-meshes.", "BoltzTraP2 interpolated the bands from 234 k-points that symmetry leaves distinct, and misses further points near the edges by about 2 meV. The crystal's lattice planes lie up to 11.1 Å apart, so each k-point near a band edge was put on a line of 12 across the zone, at right angles to those planes. As a check, the sums were repeated with lines of half as many, and with a Fourier series that is smoother from one line to the next, each time with other random shifts. That changes the given tables of Seebeck coefficients and conductivities by 4% or less, with a coefficient's size taken as at least 86 μV/K and at most 500. Any that it changes by over 5%, or doesn't give, is null, as is an axis's coefficient wherever its conductivity is. So is any mass or power factor that rests on one, or itself changes by over 10%, or whose best doping isn't settled."]}, "run_times": {"this_property": ["r²SCAN+SOC single point with band energies, 8 runs (28 atoms, 32 k-points): from 26 s (bands at 8 k-points) to 3.3 min (bands at 45 k-points) on 16 vCPUs, summing to 10 min.", "Gaussian-process model of a hybrid's correction to the bands, 3 runs: 1 to 2 s each on 4 vCPUs (AMD EPYC), summing to 4 s.", "HSE06+SOC single point with band energies, 4 runs (28 atoms, 12 k-points, light settings): from 1.8 min to 2.0 min (both of those: bands at 6 k-points) on 32 vCPUs (AMD EPYC), summing to 7.6 min.", "BoltzTraP2, band interpolation and Boltzmann transport, 3 runs (28 atoms, 27 bands): from 39 s to 47 s (both of those: 234 irreducible k-points) on 4 vCPUs (Intel Xeon), summing to 2.1 min.", "BoltzTraP2, band interpolation and search for valleys (28 atoms, 27 bands, 104 irreducible k-points): 3 s on 4 vCPUs (Intel Xeon).", "Together these used 6.9 vCPU-hours."]}}